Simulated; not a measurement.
{"formula": "Ca3In2O6", "space_group": "Pmc2_1", "property": "Pockels effect", "method": {"name": "r²SCAN perturbation theory for χ⁽²⁾, the Raman tensors, the Born charges and the vibrations at Γ, in a clamped cell at 0 K and at low optical frequency", "program": "The DFT code, with our own scripts for combining those by Veithen, Gonze and Ghosez's formula", "known_error": "In our tests on ten bulk crystals with gaps over 1.5 eV in r²SCAN, a main entry was typically 16% from the measured one and 0.6 to 1.3 times it, but three or four times off against films of AlN and GaN, and other entries were rougher."}, "notes": ["r is in Voigt's notation, with x, y and z along a, b and c. Symmetry gives the entries that aren't listed, and all change sign in the inverted crystal.", "Each largest value is over all polarisations of the light and directions of the field. The field's sense, which isn't given, is the one that makes r positive, and its parts' signs follow that.", "A field E changes the refractive index n by −n³rE/2.", "The remaining notes are on the crystal's structure and ground state.", "The gap in r²SCAN is typically 20 to 30% too narrow, by our tests."], "values": {"largest_r_pm_per_V": 2.55, "largest_n3r_pm_per_V": 19.2, "largest_n3r_over_the_permittivity_along_the_field_pm_per_V": 1.01, "of_the_largest_r": {"light_polarised": "along c", "field": "along c", "electrons_part_pm_per_V": 0.21, "ions_part_pm_per_V": 2.34, "clamped_permittivity_along_the_field": 19.0, "vibrations_that_give_most": [{"frequency_cm-1": 57, "part_pm_per_V": 1.22, "kinetic_energy": "52% on In, 25% on O and 23% on Ca"}]}, "r_pm_per_V": {"r33": -2.55, "r13": -0.91, "r23": -0.91, "r42": -0.13, "r51": -0.04}, "electrons_parts_pm_per_V": {"r33": -0.21, "r13": 0.02, "r23": 0.02, "r42": 0.02, "r51": 0.02}, "ions_parts_pm_per_V": {"r33": -2.34, "r13": -0.93, "r23": -0.93, "r42": -0.16, "r51": -0.07}, "refractive_indices_for_light_polarised": {"along a": 2.007, "along b": 1.961, "along c": 1.958}}, "structure": {"cell": {"a": 3.22, "b": 10.916, "c": 16.593}, "sites": [["Ca", "2a", 0, 0.1092, 0.0013], ["Ca", "2a", 0, 0.1312, 0.3954], ["Ca", "2a", 0, 0.3714, 0.6928], ["Ca", "2b", 0.5, 0.1533, 0.1881], ["Ca", "2b", 0.5, 0.3405, 0.903], ["Ca", "2b", 0.5, 0.3868, 0.5], ["In", "2a", 0, 0.0972, 0.7735], ["In", "2a", 0, 0.3824, 0.088], ["In", "2a", 0, 0.4002, 0.3122], ["In", "2b", 0.5, 0.1261, 0.5937], ["O", "2a", 0, 0.0018, 0.1404], ["O", "2a", 0, 0.1995, 0.8792], ["O", "2a", 0, 0.2543, 0.5589], ["O", "2a", 0, 0.2952, 0.2063], ["O", "2a", 0, 0.4684, 0.9656], ["O", "2b", 0.5, 0.0396, 0.4799], ["O", "2b", 0.5, 0.033, 0.3018], ["O", "2b", 0.5, 0.2075, 0.7137], ["O", "2b", 0.5, 0.25, 0.0509], ["O", "2b", 0.5, 0.2954, 0.3728], ["O", "2b", 0.5, 0.4691, 0.7919], ["O", "2b", 0.5, 0.4896, 0.6198]], "relaxed_in": "r²SCAN", "starting_structure": "a calculated one from the Materials Project"}, "ground_state": {"method": "r²SCAN", "program": "dft", "energy_above_hull_meV_per_atom": 30, "magnetic_order": "none"}, "notes_on_the_results": {"notes": ["The electrons' response keeps r²SCAN's own gap, which is about 2.8 eV on its k-mesh, though a mesh can miss the band edges. The cell is clamped, as above its acoustic resonances, so the part that a piezoelectric strain adds is left out.", "The product n³r is largest for about the same light and field as r.", "The ratio of n³r to the clamped permittivity along the field is largest for about the same light and field as r."]}, "run_times": {"this_property": ["r²SCAN DFPT Raman tensors and χ⁽²⁾ with their ground state (44 atoms, 42 k-points, 54-point k-mesh for the density and further k-points of its own for the field's response): 15 min on 16 vCPUs (Intel Xeon).", "r²SCAN DFPT Γ-point phonons, permittivity and Born charges with their ground state (44 atoms, 28 k-points, further k-points of its own for the field's response): 5.3 min on 16 vCPUs (AMD EPYC).", "Together these used 5.4 vCPU-hours."]}}